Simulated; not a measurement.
{"formula": "LiUNbO6", "space_group": "P2_1/c", "property": "effective masses", "method": {"name": "r²SCAN without spin–orbit coupling or phonons, as the bare bands' conductivity masses, averaged over each edge's carriers at 300 K", "program": "The DFT code and BoltzTraP2 26.3.1"}, "notes": ["A carrier's mass is the harmonic mean over directions.", "The distance to the next band is the least at one k-point, among the states within 0.1 eV of the edge.", "Values are capped at 50 mₑ. A heavier mass is only rough, and the interpolation's noise can make it far too light.", "In reality an actinide's 5f bands are much changed by spin–orbit coupling and by correlation, which are left out, so the figures for any edge that is made of them are only a rough guide.", "Coordinates of k are in the reciprocal axes of the conventional cell.", "The remaining notes are on the crystal's structure and ground state.", "Where empty 5f levels set the gap, that in r²SCAN can be far narrower than a hybrid functional's, and we haven't tested it against measurement.", "With spin–orbit coupling a gap in r²SCAN is usually too narrow, so it needn't be nearer the real one than the gap without."], "caution": "Some of these results are doubtful; see the notes after them.", "values": {"electron_mass_mₑ": 1.8, "electron_masses_by_direction_mₑ": {"along c": 1.1, "along b": 1.3, "normal to the bc plane": "over 50"}, "electron_density_of_states_mass_mₑ": 4.0, "effective_density_of_conduction_states_at_300_K_per_cm3": 2e+20, "conduction_bottom_at": "Γ", "distance_to_the_next_conduction_band_eV": 0.0, "hole_mass_mₑ": 7.4, "hole_masses_by_direction_mₑ": {"along c": 6.0, "along b": 6.2, "normal to the bc plane": 13}, "hole_density_of_states_mass_mₑ": 8.6, "effective_density_of_valence_states_at_300_K_per_cm3": 6.3e+20, "valence_top_at": "near k = (0, 0.44, 0)", "distance_to_the_next_valence_band_eV": 0.0}, "structure": {"cell": {"a": 10.244, "b": 6.439, "c": 7.551, "beta": 100.81}, "sites": [["Li", "4e", 0.0014, 0.0001, 0.3184], ["U", "4e", 0.307, 0.1987, 0.5786], ["Nb", "4e", 0.2748, 0.7493, 0.8192], ["O", "4e", 0.0975, 0.7483, 0.275], ["O", "4e", 0.1251, 0.161, 0.5332], ["O", "4e", 0.296, 0.0527, 0.2855], ["O", "4e", 0.3035, 0.0477, 0.868], ["O", "4e", 0.3107, 0.6745, 0.0788], ["O", "4e", 0.4875, 0.2176, 0.6249]], "relaxed_in": "r²SCAN", "starting_structure": "a calculated one from the Materials Project"}, "ground_state": {"method": "r²SCAN", "program": "dft", "energy_above_hull_meV_per_atom": 0, "magnetic_order": "none"}, "notes_on_the_results": {"notes": ["Electrons, whose edge lies at Γ: 1.10 mₑ along c, 1.29 along b and 2100 normal to the bc plane, with a harmonic mean of 1.78. Their density-of-states mass, with all bands and valleys, is 4.03 mₑ. At the edge's own wavevector, the next band lies 0.01 eV higher. Among the states within 0.1 eV of the edge, that vertical distance falls to zero.", "The remaining notes are on the crystal's structure and ground state.", "The ground state's band edges weren't searched for again with spin–orbit coupling, so its gap with that may be too wide."], "on_the_method": {"known_error": "We have no test on bands as narrow as its holes', whose masses depend strongly on the functional, and whose real carriers often hop as small polarons."}}, "run_times": {"this_property": ["r²SCAN single point with band energies, 5 runs (36 atoms, 18 k-points): from 17 s (bands at 39 k-points) to 65 s (bands at 320 k-points) on 16 vCPUs (AMD EPYC), summing to 3.6 min.", "BoltzTraP2, band interpolation and Boltzmann transport (36 atoms, 20 bands, 519 irreducible k-points): 10 s on 4 vCPUs (AMD EPYC).", "Together these used 59 vCPU-minutes."]}}